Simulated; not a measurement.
{"formula": "Nd2O3", "space_group": "Ia-3", "property": "electronic permittivity and Born charges", "method": {"name": "HSE06 perturbation theory, with the ions held, on the structure from r²SCAN", "program": "our DFT code", "known_error": "In our tests of HSE06 on 19 crystals without moments, the electronic permittivity was typically 2% from the measured one, and at worst 35% too low, but no tested crystal had 4f in the core."}, "notes": ["The indices and the reflectance, at normal incidence, hold well below the gap and above the vibrations, and the polarisability is by Clausius and Mossotti's relation.", "Tensors have x along a and y in the plane of a and b, and a Born tensor is that of the atom at its site's listed position, with a row for each direction of the field. An element's sites are numbered in the structure's order.", "The structure's stability wasn't tested in HSE06.", "The remaining notes are on the crystal's structure and ground state.", "Nd is calculated as trivalent, with its 4f electrons held in the core, so their moment and levels are left out. Its PAW file is pslibrary's, regenerated with an added f projector that was set by agreement with VASP.", "The gap in r²SCAN is usually too narrow, but the 4f levels that are left out, above all Pr's and Tb's, can really lie inside a wide gap, and make the real one narrower still."], "values": {"electronic_permittivity": 3.72, "refractive_index": 1.93, "principal_refractive_indices": [1.93, 1.93, 1.93], "birefringence": 0.0, "reflectance_below_the_gap": 0.101, "electronic_polarisability_Å3_per_formula_unit": 9.82, "electronic_permittivity_tensor": [[3.72, 0, 0], [0, 3.72, 0], [0, 0, 3.72]], "born_charges_e": [{"site": "Nd1", "mean": 3.96, "tensor": [[3.96, -0.54, -0.5], [-0.5, 3.96, -0.54], [-0.54, -0.5, 3.96]]}, {"site": "Nd2", "mean": 3.77, "tensor": [[3.59, 0, 0], [0, 3.69, 0.35], [0, 0.4, 4.04]]}, {"site": "O", "mean": -2.55, "tensor": [[-2.46, -0.01, 0.25], [0.04, -2.38, -0.26], [0.22, -0.17, -2.8]]}]}, "measured": ["Measured: refractive index 1.92 (cubic, at 589 nm).", "Measured: refractive index 1.93 (at 589 nm, cation coordination 6, mean if anisotropic)."], "structure": {"cell": {"a": 11.14}, "sites": [["Nd", "8a", 0, 0, 0], ["Nd", "24d", 0.2807, 0, 0.25], ["O", "48e", 0.1004, 0.1406, 0.6286]], "relaxed_in": "r²SCAN", "starting_structure": "a calculated one from the Materials Project"}, "ground_state": {"method": "r²SCAN", "program": "our DFT code", "energy_above_hull_meV_per_atom": 0, "magnetic_order_without_4f_moments": "none"}, "run_times": {"this_property": ["Our DFT code, HSE06 single point (40 atoms, 2×2×2 k-mesh): 2.2 min on 16 vCPUs (AMD EPYC).", "Our DFT code, HSE06 DFPT permittivity and Born charges with their ground state (40 atoms, 2×2×2 k-mesh): 5.2 min on 32 vCPUs (AMD EPYC).", "Together these used 3.4 vCPU-hours."]}}